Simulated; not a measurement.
{"formula": "LaCd", "space_group": "Pm-3m", "property": "Bader charges", "method": {"name": "r²SCAN, with Bader's analysis of the density", "program": "our DFT code", "known_error": "In our tests on over 100 crystals, our DFT code's and VASP's mean charges of an element differed by 0.01 e in the median, and by about 0.3 e at most, in perchlorates, where our DFT code's match a calculation with all the electrons."}, "notes": ["A Bader charge is not an oxidation state: in a salt it's usually smaller, and in an alloy it also counts how the atoms share the space.", "Our own script averages the atoms' charges, and gives any maximum of the density on a bond between two like atoms of a non-metal or metalloid to those atoms.", "Electrons between the atoms, as in an electride, count as an atom's unless the density has a maximum there."], "caution": "The crystal's structure or ground state is in some doubt; see the notes after the results.", "values": {"mean_charges_e": {"La": 1.14, "Cd": -1.14}, "mean_basin_volumes_Å3": {"La": 27.2, "Cd": 33.5}}, "structure": {"cell": {"a": 3.93}, "sites": [["La", "1a", 0, 0, 0], ["Cd", "1b", 0.5, 0.5, 0.5]], "relaxed_in": "r²SCAN", "starting_structure": "a measured one from the Crystallography Open Database"}, "ground_state": {"method": "r²SCAN", "program": "our DFT code", "energy_above_hull_meV_per_atom": 0, "magnetic_order": "ferromagnetic"}, "notes_on_the_results": {"notes": ["The remaining notes are on the crystal's structure and ground state.", "DFT often gives a metal weak moments that the real one lacks, so this one's may not be real."]}, "run_times": {"this_property": ["Our DFT code, r²SCAN single point with Bader charges (2 atoms, 3,456 k-points, spin-polarised): 26 s on 4 vCPUs (Intel Xeon)."]}}